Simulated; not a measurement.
{"material": "amorphous Al₇₄B₂₆ oxide", "family": "silicate glasses and oxynitrides", "design": {"base": "Al", "second": "B", "second_percent": 26, "third": null, "third_percent": 0, "fourth": null, "fourth_percent": 0, "nitrogen": 0}, "nominal_atomic_percent": {"Al": 29.6, "B": 10.4, "O": 60.0}, "method": "One cell of this glass, which learned potentials quenched from the melt and DFT then relaxed. One cell's values scatter about the glass's. Springs kept the hot anions from pairing. So fast a quench leaves more disorder than a real glass has, and the composition may really crystallise or unmix. VASP then calculated the cells in r²SCAN+rVV10 at one k-point, without spin. A cell counts as relaxed if no force is over 0.15 eV/Å. A learned potential proposes how the ions follow a strain or a field, and directions in which it slides are pinned. That can leave one cell's modulus a fifth too high. The moduli are Voigt's averages, an upper bound. Neighbours are counted within 1.32 times the cation's usual distance to its three nearest anions, and their means are over the cations. The mean bond length averages each kind of bond's median. The formation energy is from the elements' crystals and molecules, whose runs had their own cutoff and k-meshes, with no correction. The electrons' responses are plain r²SCAN's. The spectrum is of independent electrons on a finer mesh, with the empty bands raised by HSE06's shift. Tauc's line is fitted where α is 30,000 to 200,000 per cm, and no gap is given where it ends well below the cells' lowest transitions. The index is at 633 nm, from ε∞ in a finite field, with that spectrum's dispersion.", "check_against_measurements": {"summary": "Against measurements on dense films and bulk glasses of oxides and oxynitrides, this method's mean error, and its root-mean-square error in a change, were: density 1% low and 5% (45 cases); Young's modulus 18% low and 21% (29 cases); index 1% high and 3% (34 cases); dielectric constant κ 3% low and 37% (76 cases); Tauc gap 13% low and 23% (31 cases, and 1 with no value). Over amorphous materials of all sorts, they were 1% high and 2% for 50 bond lengths, and 1% high and 13% for 53 coordination numbers. No formation energy or thermal conductivity was compared.", "properties": {"density": {"bar": "met", "least_change_taken_as_resolved": "12%"}, "Young's modulus": {"bar": "missed, with an error in a change of 21% (23% among films), against a bar of 11% and 64% for predicting no change", "least_change_taken_as_resolved": "26%"}, "refractive index": {"bar": "missed, with an error in a change of 4.1% among films, against a bar of 3.5% and 19% for predicting no change", "least_change_taken_as_resolved": "7%"}, "dielectric constant κ": {"bar": "missed, with an error in a change of 37% (45% among films), against a bar of 15% and 90% for predicting no change", "least_change_taken_as_resolved": "45%"}, "Tauc gap": {"bar": "missed, with an error in a change of 23%, against a bar of 9% and 39% for predicting no change", "least_change_taken_as_resolved": "26%"}, "mean bond length": {"bar": "missed, with an error in a change of 2.7% among films, against a bar of 2% and 22% for predicting no change", "least_change_taken_as_resolved": "4%"}, "mean coordination number": {"bar": "missed, with an error in a change of 13% (15% among films), against a bar of 10% and 69% for predicting no change", "least_change_taken_as_resolved": "17%"}}}, "atoms_in_the_cell": {"Al": 30, "B": 10, "O": 60}, "density_g_per_cm3": 2.999, "youngs_modulus_gpa": 149.485, "mean_coordination": 4.3, "mean_bond_length_angstrom": 1.74, "formation_energy_ev_per_atom": -3.039, "static_dielectric_constant": 7.755, "refractive_index": 1.655, "tauc_gap_ev": 5.937, "bulk_modulus_gpa": 98.388, "shear_modulus_gpa": 59.949, "electronic_dielectric_constant": 2.701, "hse06_gap_between_levels_at_gamma_ev": 5.699, "failures": [], "structure_from_the_learned_potential": {"cubic_cell_side_angstrom": 10.14, "positions_angstrom": {"Al": [[8.384, 9.929, 7.198], [4.349, 3.132, 1.366], [2.929, 6.507, 7.322], [0.739, 3.918, 3.25], [2.994, 8.684, 4.791], [3.46, 0.455, 1.84], [9.67, 4.988, 6.159], [5.858, 9.484, 2.947], [5.839, 4.628, 3.413], [4.671, 2.34, 7.121], [3.142, 5.562, 4.297], [4.668, 4.213, 9.029], [8.807, 5.824, 3.585], [8.854, 8.53, 2.11], [9.328, 2.688, 7.618], [8.249, 7.192, 6.594], [8.38, 6.549, 9.713], [5.341, 10.111, 6.071], [6.45, 1.454, 0.542], [5.393, 7.225, 5.403], [2.155, 2.039, 9.497], [3.152, 8.879, 9.253], [6.497, 6.597, 1.471], [6.828, 4.7, 6.44], [3.68, 7.941, 2.113], [2.204, 3.836, 6.996], [0.312, 7.731, 8.108], [8.536, 1.119, 3.043], [5.592, 7.075, 8.491], [9.97, 8.722, 4.714]], "B": [[3.88, 5.61, 1.08], [6.549, 2.378, 4.848], [2.812, 1.34, 5.377], [9.141, 1.846, 0.26], [0.82, 1.11, 3.594], [0.971, 5.38, 9.298], [0.644, 0.354, 1.356], [9.67, 4.655, 0.755], [5.79, 9.953, 8.447], [0.964, 0.415, 8.291]], "O": [[8.644, 8.758, 5.882], [3.611, 4.456, 0.385], [5.517, 7.974, 2.074], [0.216, 6.54, 9.48], [1.834, 5.25, 8.269], [3.003, 7.218, 3.645], [7.258, 1.72, 3.964], [5.794, 8.879, 4.775], [6.498, 6.352, 9.766], [9.87, 0.156, 3.856], [4.286, 5.922, 8.364], [9.836, 4.817, 2.097], [0.7, 4.306, 10.123], [7.651, 9.654, 2.717], [5.336, 0.717, 1.79], [2.136, 7.855, 8.225], [3.873, 7.693, 6.161], [10.037, 6.634, 6.73], [5.581, 3.832, 7.484], [8.469, 7.694, 8.319], [2.398, 4.362, 3.289], [7.238, 5.569, 2.804], [7.999, 5.945, 5.323], [1.58, 0.542, 2.376], [0.025, 9.594, 8.028], [0.377, 1.478, 0.533], [0.506, 3.623, 6.717], [6.604, 3.761, 4.932], [3.555, 0.186, 5.564], [3.813, 9.494, 3.225], [4.982, 5.73, 4.556], [5.577, 2.953, 0.049], [5.726, 1.7, 5.725], [8.108, 7.398, 1.092], [6.599, 0.259, 9.457], [3.173, 6.711, 0.94], [3.177, 9.174, 0.832], [6.597, 9.504, 7.272], [4.891, 8.677, 8.795], [3.187, 2.485, 6.069], [5.034, 5.524, 1.843], [10.063, 9.4, 1.199], [0.822, 1.769, 8.184], [8.354, 4.259, 7.191], [10.014, 4.838, 4.463], [9.42, 7.535, 3.477], [4.812, 0.711, 7.808], [1.38, 8.688, 5.348], [1.726, 1.425, 4.607], [3.288, 3.053, 8.399], [8.746, 2.376, 9.283], [6.387, 6.674, 6.879], [3.115, 1.932, 0.86], [8.53, 4.89, 0.128], [2.713, 5.264, 6.011], [8.187, 1.627, 1.272], [5.003, 3.192, 2.933], [0.031, 2.267, 3.159], [2.197, 0.229, 8.921], [8.579, 1.404, 6.747]]}}, "structure_relaxed_by_dft": {"cubic_cell_side_angstrom": 10.13, "positions_angstrom": {"Al": [[8.378, 9.938, 7.163], [4.358, 3.108, 1.369], [2.933, 6.506, 7.318], [0.742, 3.916, 3.247], [2.995, 8.677, 4.791], [3.457, 0.456, 1.839], [9.653, 4.991, 6.15], [5.852, 9.482, 2.939], [5.833, 4.628, 3.411], [4.661, 2.334, 7.123], [3.141, 5.559, 4.296], [4.661, 4.209, 9.025], [8.809, 5.822, 3.573], [8.851, 8.528, 2.093], [9.311, 2.693, 7.596], [8.24, 7.185, 6.591], [8.371, 6.528, 9.709], [5.336, 10.1, 6.07], [6.457, 1.451, 0.544], [5.398, 7.223, 5.402], [2.126, 2.049, 9.497], [3.15, 8.883, 9.239], [6.486, 6.591, 1.475], [6.814, 4.698, 6.44], [3.667, 7.934, 2.114], [2.202, 3.837, 6.992], [0.309, 7.721, 8.106], [8.525, 1.12, 3.042], [5.592, 7.06, 8.492], [9.96, 8.711, 4.705]], "B": [[3.862, 5.595, 1.093], [6.535, 2.378, 4.843], [2.804, 1.336, 5.38], [9.129, 1.845, 0.244], [0.822, 1.106, 3.585], [0.986, 5.376, 9.296], [0.652, 0.357, 1.336], [9.67, 4.639, 0.756], [5.793, 9.938, 8.449], [0.954, 0.415, 8.272]], "O": [[8.634, 8.749, 5.867], [3.608, 4.438, 0.395], [5.504, 7.966, 2.072], [0.223, 6.534, 9.484], [1.843, 5.251, 8.259], [2.998, 7.214, 3.648], [7.244, 1.723, 3.953], [5.787, 8.874, 4.765], [6.488, 6.331, 9.768], [9.858, 0.146, 3.841], [4.283, 5.915, 8.364], [9.835, 4.821, 2.096], [0.714, 4.286, 10.112], [7.64, 9.643, 2.702], [5.331, 0.727, 1.787], [2.134, 7.851, 8.22], [3.878, 7.688, 6.162], [10.036, 6.63, 6.723], [5.568, 3.828, 7.478], [8.458, 7.661, 8.316], [2.401, 4.362, 3.287], [7.236, 5.564, 2.804], [7.997, 5.945, 5.316], [1.584, 0.536, 2.365], [0.009, 9.58, 8.012], [0.386, 1.488, 0.514], [0.503, 3.632, 6.715], [6.595, 3.765, 4.932], [3.55, 0.18, 5.574], [3.809, 9.488, 3.227], [4.98, 5.736, 4.552], [5.581, 2.943, 0.048], [5.71, 1.697, 5.722], [8.099, 7.384, 1.093], [6.608, 0.243, 9.464], [3.146, 6.693, 0.955], [3.182, 9.164, 0.827], [6.598, 9.494, 7.262], [4.889, 8.661, 8.787], [3.177, 2.484, 6.073], [5.025, 5.515, 1.852], [10.052, 9.397, 1.176], [0.807, 1.767, 8.161], [8.343, 4.266, 7.191], [10.004, 4.828, 4.458], [9.419, 7.533, 3.462], [4.812, 0.715, 7.819], [1.38, 8.682, 5.339], [1.724, 1.422, 4.602], [3.275, 3.05, 8.399], [8.723, 2.37, 9.255], [6.379, 6.661, 6.879], [3.112, 1.926, 0.855], [8.53, 4.872, 0.123], [2.722, 5.262, 6.007], [8.188, 1.629, 1.27], [4.995, 3.184, 2.948], [0.031, 2.266, 3.144], [2.183, 0.232, 8.917], [8.568, 1.419, 6.706]]}}, "run_times": ["melt and quench on the learned potential PET-MAD-S 1.6 (with VASP's single points, to correct its pressure), 6 runs (100 atoms): 2,738 to 7,703 s each on 4 vCPUs (AMD EPYC, Intel Xeon).", "r²SCAN+rVV10 relaxation in VASP, 6 runs (100 atoms): 159 to 470 s each on 16 vCPUs (AMD EPYC, Intel Xeon).", "r²SCAN response to a field in VASP, 4 runs (100 atoms): 273 to 833 s each on 16 vCPUs (AMD EPYC, Intel Xeon).", "r²SCAN+rVV10 force constants in VASP, 4 runs (100 atoms): 369 to 530 s each on 16 vCPUs (AMD EPYC, Intel Xeon).", "r²SCAN+rVV10 elastic constants in VASP, 6 runs (100 atoms): 475 to 776 s each on 16 vCPUs (AMD EPYC, Intel Xeon).", "HSE06 levels in VASP, 4 runs (100 atoms): 90 to 142 s each on 16 vCPUs (AMD EPYC, Intel Xeon).", "r²SCAN optical spectrum in VASP, 4 runs (100 atoms): 263 to 770 s each on 16 vCPUs (AMD EPYC, Intel Xeon)."]}